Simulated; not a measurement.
{"formula": "CsCdBr3", "space_group": "P6_3/mmc", "property": "lattice thermal conductivity", "of": {"temperature_K": 600}, "method": {"name": "the phonons' Boltzmann equation with three-phonon, four-phonon and isotope scattering, and wave-like tunnelling between branches, on forces from r²SCAN+rVV10", "program": "The DFT code, phono3py 4.13 and FourPhonon 1.3, with our own scripts for the force constants", "known_error": "In our tests near 300 K, some in PBEsol, crystals that were too anharmonic for this method or had imaginary modes came out at 0.3 to 4 times the measured value."}, "notes": ["Wavevectors q are in the reciprocal axes of the conventional cell.", "The remaining notes are on the crystal's structure and ground state.", "The gap of a halide in r²SCAN+rVV10 is typically 25 to 35% too narrow, by our tests."], "caution": "Some of these results are doubtful; see the notes after them.", "values": {"conductivity_W_per_m_K": null}, "structure": {"cell": {"a": 7.637, "c": 6.656}, "sites": [["Cs", "2c", "1/3", "2/3", 0.25], ["Cd", "2a", 0, 0, 0], ["Br", "6h", 0.8321, 0.6642, 0.25]], "relaxed_in": "r²SCAN+rVV10", "starting_structure": "a measured one from the Crystallography Open Database"}, "ground_state": {"method": "r²SCAN+rVV10", "program": "dft", "energy_above_hull_meV_per_atom": 0, "magnetic_order": "none"}, "notes_on_the_results": {"notes": ["The conductivity isn't settled, since in displacements as large as thermal motion's at 600 K the cubic forces are 40.4% of the harmonic ones, and we trust force constants of the lattice at rest only up to 30%. The fitted force constants give no imaginary phonon.", "Its phonons' widths are on average 25.4% of their frequencies, counting none as over 100%, where we trust this perturbation theory only up to 8%. Without four-phonon scattering, whose calculated rates are unsure once they are so high, the mean width would be 14.3%. The solution itself came to 0.28 W/(m K), as a mean over directions. That and the figures below may be far off, and count as no values. In our tests, crystals that were too anharmonic mostly came out at 0.4 to 0.9 times their measured conductivities, but CuI at 4 times. The force constants were fitted to the forces in 68 randomly displaced supercells, with Born charges found by perturbation theory with r²SCAN.", "By direction, the solution came to 0.20 W/(m K) in the plane of a and b, and 0.43 along c.", "The heat capacity is 1.23 MJ/(m³ K). In displacements as large as classical thermal motion's, the cubic forces are 40% of the harmonic ones. The strongest bonds set that figure, which says little of a loosely held atom. Over all the modes, most of which carry little heat, the phonons' widths are on average 25.4% of their frequencies, and would be 14.3% without four-phonon scattering. Four-phonon collisions make 35% of the scattering of those that carry the heat.", "Half of the heat is carried by phonons below 28 cm⁻¹, and nine tenths below 127, in a spectrum that reaches 187. Half is carried by free paths of over 1.4 nm, in modes that hold 2.4% of the heat capacity. Half is carried by phonons that are faster than 1.6 km/s, and half by those that live longer than 0.80 ps. These medians follow whichever modes still carry the heat, so more scattering can raise them. Those figures are of the mean over directions. In the worst one, half of the heat is carried by modes that hold 0.38% of the heat capacity, and the carriers' velocities have a median component that way of 1.2 km/s, and their lifetimes a median of 2.1 ps. In the best, those are 2.4%, 1.7 km/s and 0.60 ps.", "By frequency, in steps of 20 cm⁻¹ from zero, the shares of the heat are 35, 20, 16, 8, 6, 4 and 9%, with 4% above 140. By branch, counted from the lowest at each wavevector, the first 6 carry 18, 17, 17, 1, 4 and 2%, and the other 24 together 40%.", "These are the 8 modes with the largest shares of the heat on this mesh of 891 wavevectors, each with its number of equivalent wavevectors, its frequency, speed and lifetime, and their joint share: branch 3 at q = (1/9, 0, 0), ×6, 15 cm⁻¹, 2.6 km/s, 8.0 ps, 5.5%; branch 2 at q = (1/9, 0, 1/11), ×12, 12 cm⁻¹, 1.8 km/s, 7.2 ps, 4.3%; branch 3 at q = (1/9, 0, 1/11), ×12, 16 cm⁻¹, 2.2 km/s, 3.9 ps, 3.1%; branch 2 at q = (1/9, 0, 0), ×6, 8 cm⁻¹, 1.4 km/s, 12 ps, 2.5%; branch 1 at q = (2/9, 0, 1/11), ×12, 14 cm⁻¹, 2.4 km/s, 2.5 ps, 1.8%; branch 1 at q = (2/9, 1/9, 1/11), ×24, 14 cm⁻¹, 2.4 km/s, 1.3 ps, 1.8%; branch 3 at q = (0, 0, 1/11), ×2, 13 cm⁻¹, 2.7 km/s, 7.9 ps, 1.7%; branch 1 at q = (1/9, 1/9, 1/11), ×12, 13 cm⁻¹, 2.4 km/s, 2.0 ps, 1.6%. The modes nearest Γ also stand for the longer waves that the mesh misses, so their shares, and those of the lowest frequencies, depend on the mesh. The four-phonon rates are sampled at random, so the lifetime and share of a mode that is scattered mostly that way can be far off.", "It would be 39% higher without four-phonon scattering, the same with one isotope of each element, and 1% lower by relaxation times, which treat every collision as resisting the flow. Tunnelling between modes gives 46% of it, or 0.13 W/(m K), which is left out of the shares of the heat above. Our own correction for the longest sound waves, which phono3py's mesh samples poorly, gives 4% of the conductivity. In grains of 100 nm, whose walls scatter every phonon, it is 0.27 W/(m K), or 96% as much. That includes 0.13 W/(m K) of tunnelling, which was calculated again with the walls' scattering added to the modes' widths. Of the heat in those grains, tunnelling aside, half is carried below 33 cm⁻¹ and nine tenths below 127, and the lowest three branches carry 50%. With tunnelling, the conductivity within such a grain is 0.20 W/(m K) along a, 0.20 along b and 0.43 along c. Tunnelling isn't calculated again for the mean values without four-phonon scattering and with one isotope of each element, but is held at 0.13 W/(m K).", "By the fitted force constants, the lowest optical mode at Γ is 34 cm⁻¹, moving the atoms mostly along c, with 100% of its kinetic energy on Cs; and the lowest mode of the waves that double the cell, at M, is 9 cm⁻¹, moving the atoms mostly along c, with 67% of its kinetic energy on Br and 30% on Cd. Under 40 cm⁻¹ the fit can be off by tens of cm⁻¹, and can hide a weak instability. A mode can be low because its atoms are heavy, so these shares needn't show which atom is held most loosely.", "At 600 K its phonons are strongly damped. Heat then also shifts their frequencies, which is left out, and can change the value by a third or more.", "In its harmonic spectrum, by frozen waves, a mode at Γ or on the zone's boundary is too soft, beside the calculation's noise, to be sure of its frequency or that it's real.", "The remaining notes are on the crystal's structure and ground state.", "The crystal's relaxation began in space group P6_3mc with 10 atoms in the primitive cell, and ended within 0.03 Å of the higher symmetry of space group P6_3/mmc."]}, "run_times": {"this_property": ["Drawing of randomly displaced supercells: 1 s on 4 vCPUs (Intel Xeon).", "r²SCAN+rVV10 single point, 56 runs: from 6 s (50 atoms, 2 k-points) to 17 s (50 atoms, 2×2×2 k-mesh) on 16 vCPUs (AMD EPYC), summing to 8.5 min.", "r²SCAN+rVV10 single point, 16 runs: from 12 s (30 atoms, 2 k-points) to 16 s (30 atoms, 4 k-points) on 4 vCPUs (AMD EPYC), summing to 3.8 min.", "r²SCAN DFPT permittivity and Born charges with their ground state (10 atoms, 36 k-points, further k-points of its own for the field's response): 31 s on 4 vCPUs (AMD EPYC).", "phono3py and FourPhonon, phonon Boltzmann transport with three-phonon scattering and randomly sampled four-phonon processes, after a fit of force constants to given forces (10 atoms, 891 three-phonon q-points): 3.3 min on 16 vCPUs (AMD EPYC).", "Together these used 3.4 vCPU-hours."]}}